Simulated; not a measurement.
{"formula": "Ba5TaN4F2", "space_group": "Amm2", "property": "magnetic ground state among collinear orders", "method": {"name": "r²SCAN", "program": "dft", "known_error": "On insulators without a U in our tests, it told rightly whether a magnet has a net moment or is an antiferromagnet in 124 of 135, missed measured ordered moments by 0.4 μB on average, and gave an order to 9 of 22 that really have none. Its competing phases and elements may have used any of our builds. Put on one zero, their energies agreed within 0.13 meV per atom in nine of ten, but about one magnetic run in fifty ended in another state."}, "notes": ["The moments are spins alone, and a site's is that within a sphere whose radius is about 0.4 of its atom's shortest bond.", "A label such as Ba1 counts that element's sites, in the structure's order.", "The values leave out spin–orbit coupling."], "caution": "Some of these results are doubtful; see the notes after them.", "structure": {"cell": {"a": 7.868, "b": 10.44, "c": 6.377}, "sites": [["Ba", "2a", 0, 0, 0], ["Ba", "8f", 0.2746, 0.1765, 0.4835], ["Ta", "2b", 0.5, 0, 0.9932], ["N", "4c", 0.2984, 0, 0.1743], ["N", "4e", 0.5, 0.1542, 0.8146], ["F", "4d", 0, 0.2359, 0.7625]], "relaxed_in": "r²SCAN", "starting_structure": "a calculated one from the Alexandria database"}, "values": {"magnetic_order": "antiferromagnetic", "kind_of_order_is_decided_in_this_method": true, "net_moment_μB_per_formula_unit": 0.0, "site_moments_μB": {"Ba1": [0.02, -0.02], "Ba2": [0.02, -0.02], "F": [0.01, -0.01]}, "list_of_orders": [{"order": "spins opposed in 1/3 of the Ba2–Ba2 pairs at 3.54 Å, half of the Ba1–Ba2 pairs at 4.01 Å, half of the Ba2–Ba2 pairs at 5.01 Å, half at 5.59 Å and half of the Ba1–Ba1 pairs at 6.12 Å", "energy_meV_per_magnetic_atom": -6.2}, {"order": "the ground state's order (spins opposed in 2/3 of the Ba2–Ba2 pairs at 3.54 Å, half of the Ba1–Ba2 pairs at 4.01 Å, half of the Ba2–Ba2 pairs at 5.01 Å, half at 5.59 Å and half of the Ba1–Ba1 pairs at 6.12 Å)", "energy_meV_per_magnetic_atom": -5.7}, {"order": "spins opposed in all of the Ba2–Ba2 pairs at 3.54 Å, all of the Ba1–Ba2 pairs at 4.01 Å, none of the Ba2–Ba2 pairs at 5.01 Å, all at 5.59 Å and all of the Ba1–Ba1 pairs at 6.12 Å", "energy_meV_per_magnetic_atom": -3.2}, {"order": "parallel spins", "energy_meV_per_magnetic_atom": 0}]}, "ground_state": {"method": "r²SCAN", "program": "dft", "energy_above_hull_meV_per_atom": 57}, "notes_on_the_results": {"notes": ["By their coarse meshes of k-points, the list's energies can be several meV off.", "Spins are opposed in 2/3 of the Ba2–Ba2 pairs at 3.54 Å and in none at 3.68 Å. Each spin is spread over several atoms or lies between them. The spin density's absolute value adds up to 0.88 μB per formula unit, and the moments within atomic spheres, without their signs, to 0.13. The state that counts as parallel spins has a net moment of 1.00 μB per formula unit.", "This is the lowest state found from 20 collinear starts. The list's distances and energies, per Ba, are from rougher runs with fewer k-points, on the structure relaxed from parallel spins. With the full k-points, and relaxed only where that promised a gain, this state lies 5.5 meV per Ba below parallel spins. Relaxing this order promised next to no gain, so its structure is the one to which the parallel start relaxed. Most of the moment lies outside the spheres of the atoms that count as magnetic, so these energies aren't couplings between those atoms' spins. The list leaves out the starts that lost their opposed spins, or that were compared only on other k-points, and some higher states."]}}